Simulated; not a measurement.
{"formula": "CdSn0.65Si0.35As2", "space_group": "I-42d", "property": "random alloy", "of": {"alloy": "CdSn1-xSixAs2", "x": 0.35}, "method": {"name": "r²SCAN+rVV10 on a special quasirandom cell of 80 atoms, at 0 K and without the entropy of mixing; the gap is HSE06's without spin–orbit coupling, self-consistent on one k-point, plus what a dense mesh adds in the end members, and with degenerate band edges averaged", "program": "The DFT code, and icet 4.0 for the arrangement", "known_error": "In our tests on 14 alloys of tetrahedral semiconductors, the gap (with spin–orbit coupling, where that was calculated) was on average 0.2 eV narrower than the measured one (mostly at low temperature); and six alloys' interaction parameters lay on average 0.03 eV from those fitted to phase diagrams, usually above."}, "notes": ["The distances are means over each shared site's 4 nearest atoms.", "The formation energy is relative to hcp Cd, diamond Si, grey Sn and grey As."], "structure": {"cell": {"a": 6.035, "c": 11.595}, "sites": [["Cd", "4a", 0, 0, 0], [{"Sn": 0.65, "Si": 0.35}, "4b", 0, 0, 0.5], ["As", "8d", 0.2662, 0.25, 0.125]], "relaxed_in": "r²SCAN+rVV10", "starting_structure": "one between the relaxed CdSnAs2 and CdSiAs2, both begun in the structure of CdSnAs2, which is a calculated one from the Materials Project"}, "values": {"band_gap_eV": 0.63, "band_gap_with_spin_orbit_eV": null, "gap_type": "direct", "valence_top_at": "Γ", "conduction_bottom_at": "Γ", "bowing_at_this_x_eV": null, "end_members_gaps_in_this_structure_eV": {"CdSnAs2": 0.27, "CdSiAs2": 1.51}, "mixing_energy_meV_per_atom": 8.7, "interaction_parameter_eV_per_shared_site": 0.152, "formation_energy_eV_per_atom": -0.175, "density_g_per_cm3": 5.49, "volume_Å3_per_atom": 26.4, "volume_above_vegards_law_percent": -0.1, "mean_nearest_neighbour_distances_Å": {"Sn–As": 2.61, "Si–As": 2.38}}, "ground_state": {"method": "r²SCAN+rVV10", "program": "dft", "energy_above_hull_meV_per_atom": 9}, "notes_on_the_results": {"notes": ["The gap with spin–orbit coupling has no value, since the coupling was calculated in r²SCAN+rVV10, whose gap is too small here, beside the coupling's strength in these elements, for its change to be carried over safely to HSE06.", "The bowing has no value, since CdSnAs2's gap is so narrow that its bands may be inverted. Taken as they stand, the gaps would give 0.37 eV.", "The structure is the supercell's average, in CdSnAs2's symmetry, and the atoms lie up to 0.28 Å from its sites. A learned potential took the relaxation's first steps, and DFT finished it."]}, "run_times": {"this_property": ["r²SCAN+rVV10 single point, 4 runs (8 atoms): from 13 s (36 k-points, spin-polarised) to 29 s (432 k-points) on 4 vCPUs (Intel Xeon), summing to 80 s.", "r²SCAN+rVV10 relaxation (8 atoms, 75 k-points, 5 steps): 15 s on 4 vCPUs (Intel Xeon).", "r²SCAN+rVV10 relaxation (8 atoms, 200 k-points, 3 steps): 16 s on 16 vCPUs (Intel Xeon).", "r²SCAN+rVV10 single point with band energies, 2 runs (8 atoms, 200 k-points): 14 s (bands at 112 k-points) and 22 s (bands at 301 k-points) on 16 vCPUs (Intel Xeon).", "r²SCAN+rVV10 single point with band energies, 5 runs: from 10 s (8 atoms, 200 k-points, bands at 3 k-points) to 4.1 min (80 atoms, 1 k-point, bands at 5 k-points) on 4 vCPUs (Intel Xeon), summing to 5.0 min.", "r²SCAN+rVV10 single point with density of states (8 atoms, 75 k-points, 600-point k-mesh for the density of states): 29 s on 4 vCPUs (Intel Xeon).", "r²SCAN+rVV10+SOC single point with density of states (8 atoms, 75 k-points, 600-point k-mesh for the density of states): 40 s on 16 vCPUs (AMD EPYC).", "r²SCAN+rVV10+SOC single point with band energies, 2 runs: 23 s (8 atoms, 75 k-points, bands at 9 k-points) and 4.0 min (80 atoms, 1 k-point, bands at 1 k-point) on 16 vCPUs (Intel Xeon).", "r²SCAN+rVV10+SOC single point with band energies, 2 runs (8 atoms, 10 k-points, bands at 5 k-points): 39 to 48 s each on 4 vCPUs (Intel Xeon).", "The learned potential PET-MAD, first guess at the structure, which DFT may not use (8 atoms): 15 s on 4 vCPUs (AMD EPYC).", "r²SCAN+rVV10 single point, 5 runs (8 atoms): from 10 s (200 k-points) to 16 s (80 k-points) on 4 vCPUs (AMD EPYC), summing to 63 s.", "r²SCAN+rVV10 relaxation, 2 runs (8 atoms, 75 k-points): 11 s (5 steps) and 11 s (4 steps) on 4 vCPUs (AMD EPYC).", "r²SCAN+rVV10 relaxation (80 atoms, 2×2×2 k-mesh, 4 steps): 2.1 min on 16 vCPUs (AMD EPYC).", "r²SCAN+rVV10 single point with band energies, 2 runs (8 atoms, 75 k-points): 9 s (bands at 11 k-points) and 13 s (bands at 38 k-points) on 4 vCPUs (AMD EPYC).", "The learned potential PET-MAD, relaxations of the shaken end members, with the choice of their supercell (80 atoms): 70 s on 4 vCPUs (AMD EPYC).", "HSE06 single point with band energies, 2 runs (8 atoms, 75 k-points, bands at 5 k-points): 7.5 to 10 min each on 4 vCPUs (Intel Xeon).", "HSE06 single point with band energies, 2 runs (8 atoms, 10 k-points, bands at 5 k-points): 38 to 52 s each on 16 vCPUs (Intel Xeon).", "icet and the learned potential PET-MAD, search for a special quasirandom structure, and its relaxation to start DFT from (80 atoms): 1.8 min on 4 vCPUs (AMD EPYC).", "HSE06 single point with unfolded bands (80 atoms, 1 k-point, bands at 1 k-point): 15 min on 32 vCPUs (AMD EPYC).", "HSE06 single point with unfolded bands (80 atoms, 1 k-point, bands at 1 k-point): 8.0 min on 60 vCPUs (Intel Xeon).", "Together these used 20 vCPU-hours.", "Of these, the runs added for a random alloy's supercell (methods run: r²SCAN+rVV10, a learned potential, HSE06, r²SCAN+rVV10+SOC) used 20 vCPU-hours.", "A calculation may also rest on runs that weren't added for it.", "Its runs, timed or not, include those on its pure end members."]}}